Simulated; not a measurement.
{"step": "cyclo[C(CH2CH3)(SiI2)CHCHCHCH]* → cyclo[C(CH2CH3)(SiI)CHCHCHCH]* + I*", "face": "δ-Ni₂Si(100)", "about": "Part of a network of reactions for the thermal atomic layer deposition of Ni2Si on itself. The slab was cut from the crystal at rev-vdW-DF2's lattice (a = 5.016, b = 3.715, c = 7.040 Å), and is 6.9 Å thick, with its lowest 44% of atoms held and Ni outermost. In rev-vdW-DF2 it had the lowest surface energy, by only 1 to 3%, of 57 endings of 9 low-index faces that aren't polar, each in its smallest cell, at chemical potentials midway between those of the film's equilibria with its two neighbouring solids. In rev-vdW-DF2's tests of this slab with Cl, CO and an adatom, a finer k-mesh than the energies' moved an energy of adsorption by up to 0.007 eV (0.5%), a wider cell (where the site was the same) by 0.009 eV (0.7%), and more held layers by 0.07 eV (5.0%), where the percentages are of those energies' mean size. The film is taken to be this form of the crystal, though it may grow in another, or be amorphous.", "method": "Plane-wave PAW DFT in our DFT code. rev-vdW-DF2 made the structures and vibrations, from starts that learned potentials proposed, and r²SCAN+rVV10, optB88-vdW and RPBE are single points on those structures. optB88-vdW is close kin to rev-vdW-DF2, so their agreement shows little, and RPBE has no dispersion, so it binds large fragments too weakly. A star marks what is adsorbed. Each fragment is alone in its cell on a clean face, where a film that grows is crowded and rough. Energies are electronic, with no zero-point energy unless they say so. The slab is Ni72Si36, with its lowest 48 atoms held, in a cell of 1.57 nm² by 25 Å, with a dipole correction. Its k-mesh is 2×2 shifted for structures and 2×2 shifted for energies, which are extrapolated from a Gaussian smearing of 0.2 eV. Each energy had a search for lower electronic states. rev-vdW-DF2's also tested for a magnet, and the other methods have spin only where it found one. Wavenumbers are with the slab held still, so by the reduced mass the stretch of a bond to one of its atoms is too low, by up to about half where that atom is much the lighter. Reactants and products are each at their lowest found, and apart, from runs that aren't among those timed here. Atoms count as bonded within 1.22 times the sum of their covalent radii plus 0.1 Å, and hollows of different stacking aren't told apart.", "search": "The learned potential PET-MAD began 18 scans and 40 guesses with the bonds half made, and refined the lowest, which it also tried at 24 other places. Another learned potential climbed from 32 copies of the lowest tops. DFT tried 2 of the lowest paths, and a lower one may exist. Moves between sites and conformers are taken to be faster than the step. One calculator jumped between all these structures, which is the likely cause of any warning on its trajectory's energy.", "known_errors": ["Against 15 barriers of small molecules on Ru, Rh, Ir and NiAl, derived from measurements (three are those of functionals that match molecular beams, one of them RPBE), the mean absolute error was 0.41 eV (46% of the mean size) in rev-vdW-DF2, 0.50 (55%) in r²SCAN+rVV10, 0.35 (39%) in optB88-vdW and 0.16 (18%) in RPBE. On average rev-vdW-DF2 put the 7 from the gas 0.56 eV (77%) too low, the 5 splittings on the surface 0.29 eV (31%) too low and the 3 recombinations 0.28 eV (22%) too high. In rev-vdW-DF2, 29 differences between them of over 0.2 eV (0.87 on average) were 58% off, and 86% had the right sign. So rev-vdW-DF2 missed our pass mark (0.2 eV and 25%, with differences under 50% off and 85% right in sign). RPBE met it. Trends between faces are barely tested. No measured case had a halogen, a precursor or a large ligand, or was on Mo or a silicide.", "A random 162 steps were searched again on PET-MAD alone, about three times as hard and from another seed. In rev-vdW-DF2 its top was over 0.1 eV lower (about 14% of a typical barrier) in 24, and that much higher in 11. Only 10 of the lower ones were converged saddles that lead to the products, and those were at most 0.5 eV lower.", "As a test of the program alone, VASP made r²SCAN+rVV10 single points on the same structures for 1099 steps of smaller fragments without spin. Its barriers differed from our DFT code's by a mean 0.004 eV (0.6% of their mean size), and by at most 0.03."], "outcome": "The top is a saddle that was converged on DFT's forces, with a negative curvature along its mode. DFT relaxations from its two sides gave the structures before and after it. Those could stop at 0.05 eV/Å, so either may be a shelf and no true minimum.", "top_above_the_reactants_eV": {"rev-vdW-DF2": 0.18, "r²SCAN+rVV10": 0.2, "optB88-vdW": 0.17, "RPBE": 0.2, "range": "0.03 eV, 16% of their mean size (0.03 eV without RPBE)"}, "reaction_energy_eV": {"rev-vdW-DF2": -0.63, "r²SCAN+rVV10": -0.74, "optB88-vdW": -0.45, "RPBE": -0.5, "range": "0.29 eV, 50% of their mean size (0.29 eV without RPBE)", "signs": "agree"}, "rates": {"about": "By transition-state theory, at kT/h over the highest in free energy of the top and the two sides, with no tunnelling, diffusion or count of equivalent paths. Where two fragments meet, a constant is per site, and is to be multiplied by both coverages. The adsorbate's atoms vibrate harmonically on a rigid slab, with imaginary modes and those under 50 cm⁻¹ raised to that, which understates the entropy of what is loosely bound.", "°C": [200, 300, 400], "forward": {"rev-vdW-DF2_zero_point_change_to_the_top_eV": -0.01, "rev-vdW-DF2_prefactor_over_the_top_at_300_°C_per_s": "1.4e+12", "log10_rate_constant_per_s": {"rev-vdW-DF2": [10.3, 10.6, 10.9], "r²SCAN+rVV10": [10.0, 10.4, 10.7], "optB88-vdW": [10.4, 10.7, 10.9], "RPBE": [10.1, 10.4, 10.7], "range": [0.4, 0.3, 0.2], "range_without_RPBE": [0.4, 0.3, 0.2]}}, "backward": {"rev-vdW-DF2_zero_point_change_to_the_top_eV": 0.04, "rev-vdW-DF2_prefactor_over_the_top_at_300_°C_per_s": "3.1e+12", "log10_rate_constant_per_s": {"rev-vdW-DF2": [3.4, 5.0, 6.1], "r²SCAN+rVV10": [2.0, 3.8, 5.1], "optB88-vdW": [5.4, 6.6, 7.5], "RPBE": [4.5, 5.9, 6.9], "range": [3.4, 2.8, 2.4], "range_without_RPBE": [3.4, 2.8, 2.4]}}}, "in_rev-vdW-DF2": {"apart": {"cyclo[C(CH2CH3)(SiI2)CHCHCHCH]*": "Si to 2 Ni and 1 Si; I to 1 Ni; C to 1 Ni (×4)", "cyclo[C(CH2CH3)(SiI)CHCHCHCH]*": "Si to 3 Ni and 2 Si; I to 1 Ni; C to 1 Ni (×4)", "I*": "I to 2 Ni"}, "along_the_path": {"before": {"eV_against_the_top_on_the_structures_mesh": -0.07, "parting_Si9–I11_Å": 2.97, "bonded": "Si to 2 Ni and 1 Si; I to 1 Ni; C to 1 Ni (×4)"}, "top": {"eV_against_the_top_on_the_structures_mesh": 0.0, "parting_Si9–I11_Å": 3.18, "bonded": "Si to 2 Ni and 1 Si; I to 1 Ni; C to 1 Ni (×4)"}, "after": {"eV_against_the_top_on_the_structures_mesh": -0.22, "parting_Si9–I11_Å": 3.51, "bonded": "Si to 2 Ni and 1 Si; I to 2 Ni; C to 1 Ni (×4)"}}, "at_the_top": {"bonds_to_the_slab_Å": {"Si9–Ni(s)": [2.21, 2.3], "Si9–Si(s)": [2.87], "I11–Ni(s)": [2.52], "C12–Ni(s)": [2.13], "C14–Ni(s)": [2.12], "C16–Ni(s)": [2.03], "C18–Ni(s)": [2.13]}, "own_bonds_Å": {"C1–C5": 1.53, "C5–C8": 1.58, "C8–Si9": 1.94, "Si9–I10": 2.51, "C8–C12": 1.52, "C12–C14": 1.41, "C14–C16": 1.48, "C8–C18": 1.54, "C16–C18": 1.41}, "bader_charge_e": -0.1, "bader_charges_e": {"C1": 0.03, "C5": 0.04, "C8": -0.58, "Si9": 1.35, "I10": -0.45, "I11": -0.28, "C12": -0.11, "C14": -0.11, "C16": -0.12, "C18": -0.11}, "work_function_eV": {"clean": 4.96, "with_it": 4.6}, "d_band_centre_of_the_bonded_atoms_when_clean_eV": -1.49, "largest_move_of_a_slab_atom_Å": 0.54, "wavenumbers_cm-1": "33i 13 38 52 75 79 119 120 132 151 174 194 198 268 286 332 371 377 417 441 562 586 733 741 752 778 782 855 871 881 907 968 977 1015 1041 1056 1093 1104 1221 1262 1299 1311 1334 1366 1388 1432 1448 1453 2930 2951 2966 3014 3024 3085 3091 3102 3107", "structure_Å": "C1 0.00 0.00 4.52; H2 0.96 0.21 4.02; H3 -0.63 0.90 4.45; H4 0.22 -0.18 5.58; C5 -0.72 -1.22 3.93; H6 -1.73 -1.27 4.37; H7 -0.21 -2.15 4.23; C8 -0.89 -1.23 2.36; Si9 0.64 -2.01 1.46; I10 2.71 -1.91 2.89; I11 0.43 -5.10 2.20; C12 -1.21 0.17 1.87; H13 -0.53 1.00 2.08; C14 -2.61 0.32 1.79; H15 -3.15 1.26 1.88; C16 -3.24 -1.00 1.97; H17 -4.28 -1.13 2.25; C18 -2.21 -1.97 2.09; H19 -2.37 -2.98 2.47; Si(s) -0.93 -1.69 -0.92; Ni(s) 1.30 -1.62 -0.61; Ni(s) 0.07 -3.77 0.08; Ni(s) -1.77 0.36 -0.17; Ni(s) -3.05 -1.85 0.13"}}, "notes": ["Whatever has over nine atoms other than H is in a wider cell than the rest. Each energy is taken against its own cell's clean slab."], "run_times": ["a search for a fragment's poses with the learned potential PET-MAD (127 atoms): 1,565 s on 16 vCPUs (AMD EPYC).", "a search for a step's saddles with the learned potential PET-MAD (127 atoms): 1,133 s on 16 vCPUs (Intel Xeon).", "rev-vdW-DF2 search for a saddle and its ends in our DFT code, with the learned potential PET-MAD choosing the steps (127 atoms): 3,045 s on 16 vCPUs (AMD EPYC).", "rev-vdW-DF2 relaxation of a slab in our DFT code (108 atoms): 70 s on 16 vCPUs (AMD EPYC).", "rev-vdW-DF2 single point on a slab in our DFT code, with a search for lower electronic states, 3 runs (108 to 127 atoms): 65 to 739 s each on 16 vCPUs (AMD EPYC, Intel Xeon).", "r²SCAN+rVV10 single point on a slab in our DFT code, with a search for lower electronic states, 2 runs (108 to 127 atoms): 272 to 280 s each on 16 vCPUs (AMD EPYC).", "optB88-vdW single point on a slab in our DFT code, with a search for lower electronic states, 2 runs (108 to 127 atoms): 76 to 134 s each on 16 vCPUs (AMD EPYC).", "RPBE single point on a slab in our DFT code, with a search for lower electronic states, 2 runs (108 to 127 atoms): 49 to 70 s each on 16 vCPUs (AMD EPYC).", "searches for saddles and their ends with a learned potential, and not DFT (127 atoms): 32 s on one shared H100.", "rev-vdW-DF2 force constants of an adsorbate by finite differences in our DFT code, 4 runs (127 atoms): 1,092 to 1,308 s each on 16 vCPUs (AMD EPYC, Intel Xeon)."]}